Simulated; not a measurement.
{"material": "amorphous Co₅₀Ti₅₀", "nominal_atomic_percent": {"Co": 50, "Ti": 50}, "how_its_cells_were_made": "The learned potential PET-OMat-S 1.0 cooled 4 melts of about 100 atoms (starting temperature 1500 to 1700 K) at 12 to 13 K/ps, with its pressure corrected to DFT's, to 45% of their starting temperature, and then to 300 K in a few ps. VASP, in r²SCAN at one k-point, with collinear spin from a ferromagnetic start, then relaxed each glass's atoms and volume at 0 K. So fast a quench leaves more disorder than a real glass has, and the composition may really crystallise or unmix.", "cell": "Number 3 of 4. One cell's values scatter about the glass's.", "atoms_in_the_cell": {"Co": 50, "Ti": 50}, "structure": {"method": "A learned potential's quench, relaxed in r²SCAN by VASP.", "cubic_cell_side_angstrom": 11.012, "positions_angstrom": {"Co": [[10.89, 9.26, 8.46], [7.83, 9.56, 5.46], [6.1, 2.64, 4.67], [3.97, 6.01, 3.66], [8.83, 6.25, 10.59], [5.49, 8.07, 4.83], [2.79, 3.65, 0.88], [6.04, 0.01, 4.6], [3.86, 6.28, 6.02], [2.81, 10.68, 10.65], [6.35, 6.65, 2.77], [0.62, 4.37, 9.88], [8.41, 0.07, 3.49], [1.03, 0.55, 1.61], [10.34, 4.03, 2.64], [6.81, 5.16, 0.49], [3.41, 6.56, 8.45], [8.35, 2.25, 8.42], [0.86, 2.74, 7.71], [3.72, 7.87, 11.0], [3.82, 8.56, 7.01], [6.56, 0.62, 8.31], [9.04, 0.16, 9.83], [8.41, 6.0, 6.84], [9.1, 4.81, 4.87], [3.37, 2.42, 7.94], [3.83, 10.41, 5.53], [6.27, 4.18, 2.66], [5.04, 8.29, 9.15], [3.65, 4.13, 9.69], [1.75, 6.0, 4.79], [8.81, 7.65, 1.86], [1.68, 0.39, 8.41], [7.78, 10.13, 0.99], [0.91, 8.24, 10.99], [1.83, 2.49, 3.26], [9.75, 2.31, 6.02], [10.75, 5.92, 6.35], [9.35, 8.71, 3.99], [10.74, 1.5, 3.59], [3.94, 1.34, 4.14], [1.96, 7.17, 2.2], [7.4, 4.88, 8.85], [4.76, 4.55, 7.42], [0.77, 8.7, 4.47], [4.75, 1.33, 10.35], [4.36, 10.25, 3.13], [4.54, 8.11, 2.3], [7.84, 2.93, 1.47], [10.64, 2.1, 9.94]], "Ti": [[1.75, 10.88, 3.8], [10.57, 9.43, 2.2], [5.37, 5.83, 9.72], [1.71, 7.28, 6.75], [5.08, 10.11, 0.68], [8.41, 5.34, 2.37], [2.14, 2.13, 9.99], [3.35, 1.21, 1.6], [4.22, 3.41, 3.05], [7.91, 7.09, 4.74], [10.73, 6.21, 0.88], [7.18, 1.26, 10.78], [3.07, 8.26, 4.38], [6.91, 9.2, 2.97], [4.41, 5.82, 1.38], [5.94, 9.75, 6.81], [7.42, 3.78, 6.58], [1.85, 1.55, 5.92], [6.24, 1.24, 2.49], [10.88, 6.68, 8.99], [0.46, 2.91, 1.06], [5.91, 6.85, 7.11], [2.26, 8.75, 9.17], [7.96, 7.35, 8.7], [4.03, 10.96, 8.48], [9.39, 1.06, 1.45], [8.49, 2.68, 3.92], [10.65, 6.56, 3.73], [10.08, 8.09, 6.34], [5.87, 2.94, 8.81], [2.44, 9.38, 1.57], [0.27, 3.82, 4.95], [9.94, 4.11, 7.87], [7.7, 1.05, 6.14], [5.3, 3.29, 0.53], [1.8, 4.89, 2.65], [2.23, 5.98, 10.58], [1.94, 4.73, 7.81], [4.91, 1.63, 6.38], [1.59, 9.93, 6.56], [3.24, 3.91, 5.44], [6.75, 7.6, 0.51], [0.36, 10.76, 10.53], [8.61, 10.0, 7.8], [8.9, 3.72, 10.6], [5.94, 5.18, 4.79], [9.38, 8.72, 10.66], [10.19, 10.83, 5.12], [10.47, 0.91, 7.81], [6.74, 9.71, 9.64]]}}, "density": {"method": "The volume that VASP's r²SCAN gave after the learned potential's quench.", "known_error": "Against 31 measured amorphous metals it was 3% high on average, and its root-mean-square error in a change was 9%.", "g_per_cm3": 6.64}}